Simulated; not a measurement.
{"formula": "Nb2Se", "space_group": "P4/nmm", "property": "band gap", "method": {"name": "HSE06, without phonons or spin–orbit coupling", "program": "dft", "known_error": "In our tests HSE06 closed several narrow gaps, of up to 0.3 eV, and an optical one of 0.75 eV. A zero can also be false where the real crystal has a lower symmetry."}, "notes": ["The calculation keeps the crystal's symmetry, so it could miss a gap that needs orbitals or charges to order, or atoms to pair."], "caution": "The crystal's structure or ground state is in some doubt; see the notes after the results.", "values": {"band_gap_eV": 0.0}, "structure": {"origin_choice": 2, "cell": {"a": 3.389, "c": 9.931}, "sites": [["Nb", "2c", 0.25, 0.25, 0.076], ["Nb", "2c", 0.25, 0.25, 0.7565], ["Se", "2c", 0.25, 0.25, 0.3606]], "relaxed_in": "r²SCAN+rVV10", "starting_structure": "a calculated one from the Alexandria database"}, "ground_state": {"method": "r²SCAN+rVV10", "program": "dft", "energy_above_hull_meV_per_atom": 7, "band_gap_eV": 0.0, "magnetic_order": "none"}, "notes_on_the_results": {"notes": ["The remaining notes are on the crystal's structure and ground state.", "The crystal lies 7 meV per atom above another structure of this formula, a measured one (COD 2106860) in space group C2/m."]}, "run_times": {"this_property": ["HSE06 single point with band energies (6 atoms, 128 k-points, bands at 12 k-points): 1.8 min on 16 vCPUs (AMD EPYC).", "HSE06 single point (6 atoms, 128 k-points): 20 s on 16 vCPUs (AMD EPYC).", "Together these used 34 vCPU-minutes."]}}